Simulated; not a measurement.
{"formula": "CdAs2", "space_group": "I4_122", "property": "point defect", "of": {"defect": "P on As's site"}, "method": {"name": "r²SCAN+rVV10 supercell at one k-point, searched from several starting structures in PBEsol, corrected for its size, and set against HSE06's band edges", "program": "VASP 6.6.1, with our DFT code for the band edges and the permittivity, and pydefect 0.10.1 for the correction", "known_error": "This sort of defect wasn't checked systematically, but donors' levels deeper than 0.1 eV were 0.4 eV from measured ones on average, and anion vacancies' 0.6 eV; formation energies were 0.5 eV off for Schottky and Frenkel pairs, nearly all in halides, and a like calculation of neutral oxygen vacancies was 0.8 eV off."}, "notes": ["Charges from +2 to −2 were calculated, in a supercell of 48 atoms whose images lie 11.3 Å apart. There, at one mean-value k-point, away from Γ, VASP relaxed 13 defect structures with PBEsol, and then, with r²SCAN+rVV10, the best at each charge that the defect held. A relaxation stops, often at its first step in the second functional, once it is predicted to gain under 4 meV more in the first or 8 meV in the second, and that gain is counted. One that runs out of steps may have up to 50 meV left. The size correction (after Kumagai and Oba) uses a static permittivity of 17.2 to 18.6 by axis.", "An electron that might trap itself beside it wasn't sought. Only the nearest neighbours are listed, so longer bonds may be left out."], "caution": "The crystal's structure or ground state is in some doubt; see the notes after the results.", "structure": {"cell": {"a": 7.981, "c": 4.691}, "sites": [["Cd", "4a", 0, 0, 0], ["As", "8f", 0.4396, 0.25, 0.125]], "relaxed_in": "r²SCAN+rVV10", "starting_structure": "a calculated one from the Materials Project"}, "values": {"host_band_gap_eV": 0.93, "stable_charges": [0], "transition_levels": [], "formation_energy_with_fermi_level_at_valence_band_top_eV": {"0": 0.1}, "formation_energy_with_fermi_level_in_mid_gap_eV": 0.1, "growth_for_these_energies": {"favours_the_defect": "most", "chemical_potentials_from_elements_at_0_K_eV": {"P": -0.07, "As": 0.0}, "in_equilibrium_with": ["solid CdP₂ from the Materials Project"]}}, "ground_state": {"method": "r²SCAN+rVV10", "program": "our DFT code", "energy_above_hull_meV_per_atom": 0, "magnetic_order": "none"}, "notes_on_the_results": {"notes": ["Aligned by the mean electrostatic potential, HSE06's valence-band top lies 0.16 eV below r²SCAN+rVV10's, and its conduction-band bottom 0.16 eV above r²SCAN+rVV10's, whose gap is 0.62 eV with the supercell's settings. Unless it is said below, a deep level stays put while those edges move, so its depth changes by that edge's shift.", "The defect is neutral at every Fermi level, with no level in the gap.", "At a charge of 0, it has 2 As at 2.33 Å and 2 Cd at 2.63 Å, where As had 2 As at 2.44 Å and 2 Cd at 2.70 Å.", "The remaining notes are on the crystal's structure and ground state.", "At its size, the gap in r²SCAN+rVV10 is typically 20 to 40% too narrow, by our tests, and can be under half the real one."]}, "run_times": {"this_property": ["Our DFT code, r²SCAN single point, 2 runs (6 atoms): 3 s (81 k-points) and 14 s (256 k-points) on 4 vCPUs (AMD EPYC).", "Our DFT code, r²SCAN single point with band energies, 3 runs (6 atoms): from 12 s (160 k-points, bands at 6 k-points) to 20 s (160 k-points, bands at 84 k-points) on 4 vCPUs (AMD EPYC), summing to 46 s.", "Our DFT code, HSE06 single point with band energies (6 atoms, 6×6×6 k-mesh, bands at 3 k-points): 85 s on 16 vCPUs (AMD EPYC).", "Our DFT code, r²SCAN DFPT Γ-point phonons, permittivity and Born charges with their ground state (6 atoms, 160 k-points, 1,215-point k-mesh for the density and further k-points of its own for the field's response): 59 s on 16 vCPUs (AMD EPYC).", "pydefect, finite-size charge corrections, 12 runs: 2 to 4 s each on 4 vCPUs (Intel Xeon), summing to 29 s.", "Its runs, timed or not, include those on the perfect crystal, and any on an element, but not those behind its hull of competing phases."]}}